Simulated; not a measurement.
{"formula": "CaZn(TeO3)2", "space_group": "C2/c", "property": "phonon spectrum", "method": {"name": "harmonic phonons by finite displacements in r²SCAN+rVV10", "program": "The DFT code for the forces and phonopy 4.13 for the interpolation, with our own scripts for the force constants and sums", "known_error": "In our tests of r²SCAN on insulators without moments, the highest optical frequency at Γ, without any longitudinal shift, was typically 1.3% from the measured one (91 crystals) and the entropy at 298 K 1.2% (62), with nine in ten within about 6 and 4%, but one soft polar mode was 30% too low."}, "notes": ["The force constants are from frozen waves at 6 distinct wavevectors, on a superlattice that is at least 11 Å across.", "The LO–TO splitting is from Born charges and ε∞ found by perturbation theory with r²SCAN.", "The optical frequencies at Γ are without the shift of the longitudinal modes.", "The sums over the modes are given whether or not the crystal survives to each temperature, and leave out anharmonicity and thermal expansion.", "An instability between the calculated wavevectors could be missed, as could a weak one to a uniform strain.", "The Debye temperature is that of a Debye spectrum with the same mean frequency, and can lie far from the usual one, which rests on the sound waves.", "The dispersion's lines are in the reciprocal axes of the conventional cell, and run from Γ up to the wave that doubles the primitive cell. A point with * is interpolated, which is least sure for the lowest branches, and can make a real mode imaginary. At ζ = 0 the longitudinal modes have their shift for that direction.", "Wavevectors q are in the reciprocal axes of the conventional cell. After ≡ comes the shortest equivalent one.", "The values leave out spin–orbit coupling.", "The remaining notes are on the crystal's structure and ground state.", "The gap in r²SCAN+rVV10 is typically 20 to 30% too narrow, by our tests."], "caution": "Some of these results are doubtful; see the notes after them.", "structure": {"cell": {"a": 8.613, "b": 13.644, "c": 5.803, "beta": 98.61}, "sites": [["Ca", "4e", 0, 0.1579, 0.25], ["Zn", "4e", 0, 0.7512, 0.25], ["Te", "8f", 0.2032, 0.4076, 0.1658], ["O", "8f", 0.0831, 0.2975, 0.0477], ["O", "8f", 0.1528, 0.1621, 0.6237], ["O", "8f", 0.1817, 0.0714, 0.0746]], "relaxed_in": "r²SCAN+rVV10", "starting_structure": "a calculated one from the Alexandria database"}, "values": {"has_imaginary_modes": false, "highest_frequency_cm-1": 815, "optical_frequencies_at_gamma_cm-1": [41, 61, 71, 72, 80, 82, 93, 103, 105, 108, 114, 117, 125, 128, 137, 139, 143, 152, 169, 198, 203, 205, 220, 222, 227, 235, 242, 249, 264, 278, 285, 295, 305, 307, 311, 328, 334, 399, 409, 412, 428, 430, 431, 434, 452, 681, 684, 695, 700, 725, 738, 742, 780, 782, 796, 798, 810], "highest_longitudinal_frequency_at_gamma_cm-1": 812, "frequencies_at_zone_boundary_cm-1": {"q = (1, 0, 0) ≡ (0, 1, 0)": [25, 40, 41, 47, 68, 68, 74, 81, 86, 94, 95, 99, 115, 115, 118, 134, 135, 136, 148, 150, 151, 153, 195, 207, 215, 217, 232, 235, 242, 244, 245, 259, 279, 299, 299, 308, 308, 309, 327, 343, 400, 403, 423, 424, 432, 434, 436, 466, 685, 686, 716, 720, 728, 739, 745, 775, 795, 796, 808, 815], "q = (1/2, 1/2, 0)": [30, 40, 49, 50, 64, 66, 71, 84, 91, 93, 98, 103, 105, 108, 112, 117, 130, 131, 141, 147, 168, 180, 190, 203, 220, 221, 222, 224, 243, 243, 261, 266, 275, 278, 304, 307, 308, 311, 332, 338, 405, 411, 415, 422, 432, 432, 448, 449, 688, 694, 709, 713, 722, 738, 764, 774, 791, 803, 807, 809], "q = (0, 0, 1/2)": [42, 42, 62, 62, 71, 71, 73, 73, 89, 89, 104, 104, 110, 110, 118, 118, 143, 143, 151, 151, 166, 166, 192, 192, 209, 209, 223, 223, 250, 250, 269, 269, 278, 278, 292, 292, 302, 302, 315, 315, 395, 395, 416, 416, 432, 432, 466, 466, 697, 697, 710, 710, 747, 747, 764, 764, 796, 796, 801, 801], "q = (1/2, 1/2, 1/2)": [46, 53, 54, 60, 60, 65, 76, 86, 94, 98, 101, 102, 106, 109, 115, 116, 134, 139, 149, 153, 157, 168, 187, 196, 209, 216, 231, 234, 248, 254, 267, 270, 275, 279, 286, 296, 300, 306, 311, 315, 398, 401, 413, 419, 424, 444, 465, 468, 680, 690, 704, 717, 734, 754, 759, 771, 793, 796, 801, 806], "q = (1, 0, 1/2) ≡ (0, 1, 1/2)": [46, 46, 59, 59, 65, 65, 68, 68, 85, 85, 107, 107, 110, 110, 123, 123, 126, 126, 159, 159, 172, 172, 188, 188, 206, 206, 231, 231, 255, 255, 273, 273, 276, 276, 298, 298, 306, 306, 311, 311, 397, 397, 418, 418, 431, 431, 467, 467, 686, 686, 702, 702, 750, 750, 761, 761, 795, 795, 806, 806]}, "dispersion_cm-1": {"(ζ, 0, 0)": {"ζ = 0": [0, 0, 0, 41, 61, 71, 72, 80, 84, 93, 103, 108, 110, 117, 121, 125, 128, 137, 143, 152, 154, 169, 198, 203, 205, 220, 226, 227, 235, 248, 254, 275, 278, 285, 295, 305, 311, 317, 328, 334, 399, 409, 426, 428, 430, 431, 434, 452, 681, 695, 700, 710, 738, 742, 780, 782, 783, 796, 802, 810], "ζ = 1/2*": [34, 35, 46, 54, 60, 65, 70, 84, 90, 95, 97, 99, 107, 111, 116, 118, 125, 138, 143, 150, 165, 176, 191, 203, 217, 217, 226, 229, 232, 257, 260, 269, 270, 280, 299, 307, 309, 312, 332, 336, 404, 412, 414, 423, 429, 435, 444, 451, 689, 698, 700, 712, 727, 739, 762, 777, 792, 800, 806, 810], "ζ = 1": [25, 40, 41, 47, 68, 68, 74, 81, 86, 94, 95, 99, 115, 115, 118, 134, 135, 136, 148, 150, 151, 153, 195, 207, 215, 217, 232, 235, 242, 244, 245, 259, 279, 299, 299, 308, 308, 309, 327, 343, 400, 403, 423, 424, 432, 434, 436, 466, 685, 686, 716, 720, 728, 739, 745, 775, 795, 796, 808, 815]}, "(0, ζ, 0)": {"ζ = 0": [0, 0, 0, 41, 61, 71, 72, 80, 82, 102, 103, 105, 108, 114, 120, 125, 129, 137, 139, 143, 152, 170, 199, 203, 205, 222, 227, 235, 242, 245, 249, 264, 285, 294, 295, 307, 311, 328, 328, 334, 399, 412, 422, 428, 430, 431, 434, 468, 681, 684, 700, 725, 738, 739, 742, 780, 796, 798, 809, 810], "ζ = 1/2*": [19, 25, 31, 48, 64, 72, 75, 80, 88, 93, 93, 103, 110, 117, 121, 127, 131, 140, 141, 142, 154, 163, 201, 201, 211, 218, 233, 234, 242, 244, 248, 260, 283, 297, 297, 306, 308, 319, 331, 338, 399, 408, 422, 425, 431, 434, 434, 467, 683, 685, 708, 722, 734, 739, 744, 778, 797, 797, 807, 813], "ζ = 1": [25, 40, 41, 47, 68, 68, 74, 81, 86, 94, 95, 99, 115, 115, 118, 134, 135, 136, 148, 150, 151, 153, 195, 207, 215, 217, 232, 235, 242, 244, 245, 259, 279, 299, 299, 308, 308, 309, 327, 343, 400, 403, 423, 424, 432, 434, 436, 466, 685, 686, 716, 720, 728, 739, 745, 775, 795, 796, 808, 815]}, "(0, 0, ζ)": {"ζ = 0": [0, 0, 0, 41, 61, 71, 72, 80, 82, 93, 103, 108, 108, 114, 117, 125, 128, 137, 143, 143, 152, 169, 198, 203, 205, 220, 223, 227, 235, 242, 252, 278, 285, 295, 300, 305, 308, 311, 328, 334, 399, 409, 421, 430, 431, 431, 434, 452, 681, 695, 700, 712, 738, 742, 780, 781, 782, 796, 810, 812], "ζ = 1/4*": [23, 24, 59, 63, 64, 66, 72, 79, 81, 84, 103, 107, 112, 114, 120, 121, 133, 138, 141, 150, 153, 177, 183, 194, 214, 224, 224, 230, 240, 244, 261, 264, 288, 288, 294, 300, 302, 307, 322, 324, 395, 407, 419, 420, 421, 434, 456, 462, 689, 696, 705, 711, 742, 747, 768, 777, 787, 796, 805, 809], "ζ = 1/2": [42, 42, 62, 62, 71, 71, 73, 73, 89, 89, 104, 104, 110, 110, 118, 118, 143, 143, 151, 151, 166, 166, 192, 192, 209, 209, 223, 223, 250, 250, 269, 269, 278, 278, 292, 292, 302, 302, 315, 315, 395, 395, 416, 416, 432, 432, 466, 466, 697, 697, 710, 710, 747, 747, 764, 764, 796, 796, 801, 801]}}, "density_of_states": {"bin_width_cm-1": 50, "percent_of_modes": [4, 14, 14, 7, 10, 10, 8, 1, 9, 3, 0, 0, 0, 4, 6, 7, 4]}, "mean_frequency_cm-1": 322, "mean_frequency_by_element_cm-1": {"Ca": 214, "Zn": 185, "Te": 182, "O": 410}, "debye_temperature_of_the_mean_frequency_K": 619, "widest_gap_cm-1": 212, "branch_groups": [{"branches": 40, "range_cm-1": [0, 343], "kinetic_energy_percent": {"O": 45, "Te": 27, "Ca": 15, "Zn": 13}}, {"branches": 8, "range_cm-1": [393, 468], "kinetic_energy_percent": {"O": 88}}, {"branches": 12, "range_cm-1": [680, 815], "kinetic_energy_percent": {"O": 91}}], "zero_point_energy_meV_per_atom": 60.0, "vibrational_free_energy_meV_per_atom": {"50 K": 59, "100 K": 56, "200 K": 42, "298 K": 20, "600 K": -84, "1000 K": -279}, "vibrational_entropy_J_per_K_mol_atoms": {"50 K": 3.1, "100 K": 8.5, "200 K": 17.9, "298 K": 25.2, "600 K": 40.4, "1000 K": 52.5}, "isochoric_heat_capacity_J_per_K_mol_atoms": {"50 K": 5.2, "100 K": 10.5, "200 K": 16.6, "298 K": 19.7, "600 K": 23.2, "1000 K": 24.3}, "isochoric_specific_heat_at_298_K_J_per_g_K": 0.431, "mean_on_site_force_constant_N_per_m": {"Ca": 124, "Zn": 200, "Te": 521, "O": 218}, "rms_displacement_along_one_axis_at_298_K_Å": {"Ca": 0.12, "Zn": 0.127, "Te": 0.11, "O": 0.143}, "rms_displacement_along_one_axis_at_0_K_Å": {"Ca": 0.052, "Zn": 0.048, "Te": 0.038, "O": 0.068}, "rms_displacement_by_axis_at_298_K_Å": {"Ca": {"a": 0.121, "b": 0.136, "c": 0.101}, "Zn": {"a": 0.135, "b": 0.142, "c": 0.103}, "Te": {"a": 0.102, "b": 0.117, "c": 0.113}, "O": {"a": 0.148, "b": 0.153, "c": 0.126}}}, "ground_state": {"method": "r²SCAN+rVV10", "program": "dft", "energy_above_hull_meV_per_atom": 77, "magnetic_order": "none"}, "notes_on_the_results": {"notes": ["The zone's boundary is listed only where a wave doubles the cell. The softest mode there has 48% of its kinetic energy on Te, 23% on O and 20% on Zn.", "The displacements are rough, since they rest on long waves that slide layers, chains or molecules past one another."]}, "run_times": {"this_property": ["r²SCAN+rVV10 single point (20 atoms, 40 k-points): 24 s on 4 vCPUs (AMD EPYC).", "r²SCAN+rVV10 single point, 140 runs: from 7 s (20 atoms, 40 k-points) to 36 s (40 atoms, 20 k-points) on 16 vCPUs, summing to 42 min.", "r²SCAN DFPT permittivity and Born charges with their ground state (20 atoms, 24 k-points, further k-points of its own for the field's response): 15 s on 16 vCPUs (AMD EPYC).", "phonopy, phonon spectrum and thermal properties from given force constants (20 atoms): 7 s on 4 vCPUs (AMD EPYC).", "phonopy, phonon density of states from given force constants (20 atoms): 3 s on 4 vCPUs (AMD EPYC).", "phonopy, phonon dispersion from given force constants (20 atoms): 2 s on 4 vCPUs (AMD EPYC).", "Together these used 11 vCPU-hours."]}}